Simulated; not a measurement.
{"formula": "Y4GaCBi", "space_group": "Cmcm", "property": "surface energy and work function", "of": {"face": "(0 1 0)", "termination": "Y, with Y at 0.19 Å and Bi at 0.38 Å beneath it as cut"}, "method": {"name": "r²SCAN on a slab", "program": "dft", "known_error": "In our r²SCAN tests, work functions were 0.2 eV too low on average and up to 0.7 (37 faces of 16 crystals), and five elements' mean surface energies within 21% of measurement; compounds' are untested."}, "notes": ["The surface stress is rough: in our test on one face of a metal, it went from 0.8 to 1.9 N/m with the mesh and the thickness.", "The cut breaks 4.4 Y–Bi (3.14 Å) and 4.4 Y–Ga (3.11 Å) bonds per nm², for the two new faces together.", "The slab is bare and stoichiometric. A learned potential (PET-OMat) chose its cut and starting positions, from which r²SCAN relaxed it. A reconstruction may have been missed, and no other thickness was tried.", "The values leave out spin–orbit coupling."], "values": {"surface_energy_J_per_m2": 0.61, "work_function_eV": 2.93, "tensile_surface_stress_averaged_over_directions_N_per_m": 0.5, "outer_atoms_move_out_from_slab_middle_A": {"Y": -0.21}}, "structure": {"cell": {"a": 6.749, "b": 15.71, "c": 6.756}, "sites": [["Y", "4c", 0, 0.082, 0.25], ["Y", "4c", 0, 0.406, 0.25], ["Y", "8d", 0.25, 0.25, 0], ["Ga", "4c", 0, 0.8841, 0.25], ["C", "4c", 0, 0.2502, 0.25], ["Bi", "4c", 0, 0.606, 0.25]], "relaxed_in": "r²SCAN", "starting_structure": "a calculated one from the Alexandria database", "slab": {"atoms": 28, "thickness_A": 15.7, "surface_cell": {"a": 6.75, "b": 6.76, "gamma": 90.0}}}, "ground_state": {"method": "r²SCAN", "program": "dft", "energy_above_hull_meV_per_atom": 27, "magnetic_order": "none"}, "run_times": {"this_property": ["The learned potential PET-OMat, first guess at the structure, which DFT may not use (14 atoms): 10 s on 4 vCPUs (AMD EPYC).", "The learned potential PET-OMat, screening and relaxations of candidate slabs, 4 runs: from 55 s (at most 112 atoms, 1 face) to 5.1 min (at most 112 atoms, 13 faces) on 16 vCPUs (AMD EPYC), summing to 9.0 min.", "r²SCAN relaxation in a fixed cell, 4 runs (28 atoms, cell with vacuum): from 21 s (36 k-points, 5 steps) to 1.7 min (36 k-points, 6 steps) on 16 vCPUs, summing to 3.9 min.", "r²SCAN single point, 7 runs: from 15 s (14 atoms, 810 k-points) to 94 s (28 atoms, 56 k-points, cell with vacuum) on 16 vCPUs, summing to 5.2 min.", "r²SCAN single point with band energies (28 atoms, 81 k-points, bands at 13 k-points, cell with vacuum): 98 s on 16 vCPUs (Intel Xeon).", "Together these used 5.3 vCPU-hours.", "These runs were for 4 cuts of its faces together."]}}